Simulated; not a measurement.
{"formula": "Ba3Pt8Zn", "space_group": "R3m", "property": "electric field gradients and quadrupole couplings", "method": {"name": "r²SCAN", "program": "dft", "known_error": "These runs use's own PAW data, which differ from the ground state's."}, "notes": ["The gradients are for atoms at rest. Vzz is the tensor's principal value of largest size. A coupling is the size of eQVzz/h, for the isotope's tabulated quadrupole moment Q (Stone, IAEA, INDC(NDS)-0833, 2021). A site's number counts its element's sites in the structure's order.", "Spin–orbit coupling is left out, which can move the gradients at and beside Pt. In our tests it moved some heavy elements' by next to nothing, and Bi's in Bi₂Se₃ by over half."], "caution": "Some of these results are doubtful; see the notes after them.", "values": {"sites": {"Ba1": {"Vzz_1e21_V_per_m2": 9.26, "asymmetry": 0.0, "isotope": "137Ba", "quadrupole_coupling_size_MHz": 52.9, "highest_NQR_line_MHz": 26.4}, "Ba2": {"Vzz_1e21_V_per_m2": 0.62, "asymmetry": 0.0, "isotope": "137Ba", "quadrupole_coupling_size_MHz": 3.53, "highest_NQR_line_MHz": 1.76}, "Ba3": {"Vzz_1e21_V_per_m2": -3.96, "asymmetry": 0.0, "isotope": "137Ba", "quadrupole_coupling_size_MHz": 22.6, "highest_NQR_line_MHz": 11.3}, "Pt1": {"Vzz_1e21_V_per_m2": -19.0, "asymmetry": 0.0, "Vzz_axis": "along c"}, "Pt2": {"Vzz_1e21_V_per_m2": -34.7, "asymmetry": 0.0, "Vzz_axis": "along c"}, "Pt3": {"Vzz_1e21_V_per_m2": -26.6, "asymmetry": 0.39, "Vzz_axis": "at 31° to its shortest bond (to Pt)"}, "Pt4": {"Vzz_1e21_V_per_m2": -25.9, "asymmetry": 0.69, "Vzz_axis": "at 37° to its shortest bond (to Pt)"}, "Zn": {"Vzz_1e21_V_per_m2": -3.7, "asymmetry": 0.0, "isotope": "67Zn", "quadrupole_coupling_size_MHz": 10.9, "highest_NQR_line_MHz": 3.27}}}, "structure": {"cell": {"a": 5.579, "c": 27.104}, "sites": [["Ba", "3a", 0, 0, 0], ["Ba", "3a", 0, 0, 0.1281], ["Ba", "3a", 0, 0, 0.5112], ["Pt", "3a", 0, 0, 0.3142], ["Pt", "3a", 0, 0, 0.8156], ["Pt", "9b", 0.1659, 0.8341, 0.9011], ["Pt", "9b", 0.1683, 0.8317, 0.3962], ["Zn", "3a", 0, 0, 0.6457]], "relaxed_in": "r²SCAN", "starting_structure": "a guess, made by putting other elements into a known structure and scaling its cell"}, "ground_state": {"method": "r²SCAN", "program": "dft", "energy_above_hull_meV_per_atom": 86, "magnetic_order": "none"}, "notes_on_the_results": {"notes": ["By Löwdin's projections in the DFT code, Pt2's d orbitals hold 9.06 electrons, and dxy + dx²−y² − (dxz + dyz)/2 − dz² is +0.16, with z along the axis of Vzz; Pt3's d orbitals hold 9.02 electrons, and dxy + dx²−y² − (dxz + dyz)/2 − dz² is +0.19, with z along the axis of Vzz; Pt4's d orbitals hold 9.06 electrons, and dxy + dx²−y² − (dxz + dyz)/2 − dz² is +0.19, with z along the axis of Vzz. These counts move charge from anions to cations, so they compare only between sites with like neighbours, and to about 0.03 electron. A positive imbalance makes Vzz more positive, but uneven p orbitals, which aren't counted, often outweigh it.", "The gradient at Pt1, Pt2, Pt3 and Pt4 is what is left of large parts that cancel.", "At Ba1, Ba2, Ba3 and Zn, a coarser mesh of k-points may change the gradient by up to a quarter, or by 0.04 × 10²¹ V/m² where it is small.", "We haven't compared a gradient at Pt1, Pt2, Pt3 and Pt4 with measurement, so the known error doesn't cover it.", "The remaining notes are on the crystal's structure and ground state.", "The crystal's relaxation moved far from the starting structure."]}, "run_times": {"this_property": ["r²SCAN single point with electric field gradients (12 atoms, 864 k-points): 2.7 min on 4 vCPUs (Intel Xeon).", "r²SCAN single point with electric field gradients on a coarser k-mesh as a check (12 atoms, 392 k-points): 50 s on 4 vCPUs (Intel Xeon).", "r²SCAN single point (12 atoms, 392 k-points): 49 s on 4 vCPUs (AMD EPYC).", "Together these used 17 vCPU-minutes."]}}